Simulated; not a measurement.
{"formula": "Ca2TaWN5", "space_group": "Cmc2_1", "property": "lattice thermal conductivity", "of": {"temperature_K": 600}, "method": {"name": "the phonons' Boltzmann equation with three-phonon, four-phonon and isotope scattering, and wave-like tunnelling between branches, on forces from r²SCAN", "program": "The DFT code, phono3py 4.13 and FourPhonon 1.3, with our own scripts for the force constants", "known_error": "In our test of r²SCAN near 300 K on 7 crystals with such strongly damped phonons, it was typically a factor of 1.4 from the measured value, and mostly too low."}, "notes": ["The crystal is taken as perfectly ordered, and any mixing of its elements on one kind of site, as in a solid solution, would usually lower the conductivity, and greatly if their masses differ widely.", "The conductivity is a mean over directions, for the perfect lattice as it is at 0 K, whether or not that survives to this temperature.", "The force constants were fitted to the forces in 78 randomly displaced supercells, with Born charges found by perturbation theory with r²SCAN.", "The strongest bonds set the cubic forces' share, which says little of a loosely held atom.", "The carriers' medians are weighted by the heat that each mode carries, and that of the free path needn't be the product of the other two. These medians follow whichever modes still carry the heat, so more scattering can raise them.", "The carriers' speed along a direction is only its part that way, and the figures that name no direction are of the mean.", "Branches are counted from the lowest at each wavevector.", "The phonons' mesh has 390 wavevectors, and a listed mode's share of the heat is that of all its equivalent wavevectors together. The modes nearest Γ also stand for the longer waves that the mesh misses, so their shares, and those of the lowest frequencies, depend on the mesh.", "Tunnelling between branches is in the conductivity, and is left out of the shares of the heat and of the medians.", "Wavevectors q are in the reciprocal axes of the conventional cell.", "The values leave out spin–orbit coupling.", "The remaining notes are on the crystal's structure and ground state.", "The gap in r²SCAN is typically 20 to 30% too narrow, by our tests."], "caution": "Some of these results are doubtful; see the notes after them.", "values": {"conductivity_W_per_m_K": 2.2, "conductivity_by_axis_W_per_m_K": {"a": 4.0, "b": 1.2, "c": 1.4}, "isotopically_pure_conductivity_W_per_m_K": 2.2, "conductivity_in_100_nm_grains_W_per_m_K": 2.0, "conductivity_by_axis_within_one_100_nm_grain_W_per_m_K": {"a": 3.7, "b": 1.2, "c": 1.1}, "frequency_below_which_heat_is_carried_in_100_nm_grains_cm-1": {"50%": 87, "90%": 296}, "percent_of_heat_by_the_lowest_three_branches_in_100_nm_grains": 42, "lattice_thermal_diffusivity_mm2_per_s": 0.79, "isochoric_heat_capacity_MJ_per_m3_K": 2.83, "heat_carriers": {"median_free_path_nm": 4.3, "median_speed_km_per_s": 2.4, "median_lifetime_ps": 1.9, "percent_of_heat_capacity_that_carries_half_the_heat": 2.3}, "heat_carriers_along_the_best_direction": {"median_speed_km_per_s": 2.2, "median_lifetime_ps": 1.5, "percent_of_heat_capacity_that_carries_half_the_heat": 2.9}, "heat_carriers_along_the_worst_direction": {"median_speed_km_per_s": 1.6, "median_lifetime_ps": 2.0, "percent_of_heat_capacity_that_carries_half_the_heat": 0.88}, "frequency_below_which_heat_is_carried_cm-1": {"50%": 76, "90%": 259}, "percent_of_heat_by_frequency_cm-1": {"0 to 50": 33, "50 to 100": 27, "100 to 150": 18, "150 to 200": 7, "200 to 250": 4, "250 to 300": 2, "300 to 350": 1, "350 to 400": 2, "400 to 450": 1, "over 450": 4}, "percent_of_heat_by_branch": {"1": 17, "2": 17, "3": 13, "4": 6, "5": 6, "6": 3, "7 to 54": 37}, "modes_that_carry_the_most_heat": [{"branch": 3, "at": "q = (0, 0, 1/5)", "equivalent_wavevectors": 2, "frequency_cm-1": 25, "speed_km_per_s": 4.2, "lifetime_ps": 25, "percent_of_heat": 3.3}, {"branch": 2, "at": "q = (0, 0, 1/5)", "equivalent_wavevectors": 2, "frequency_cm-1": 19, "speed_km_per_s": 3.0, "lifetime_ps": 46, "percent_of_heat": 3.2}, {"branch": 1, "at": "q = (1/13, 0, 1/5)", "equivalent_wavevectors": 4, "frequency_cm-1": 27, "speed_km_per_s": 2.9, "lifetime_ps": 14, "percent_of_heat": 2.1}, {"branch": 1, "at": "q = (1/13, 0, 0)", "equivalent_wavevectors": 2, "frequency_cm-1": 21, "speed_km_per_s": 2.7, "lifetime_ps": 22, "percent_of_heat": 1.8}, {"branch": 2, "at": "q = (1/13, 0, 0)", "equivalent_wavevectors": 2, "frequency_cm-1": 28, "speed_km_per_s": 3.7, "lifetime_ps": 12, "percent_of_heat": 1.8}, {"branch": 1, "at": "q = (0, 0, 1/5)", "equivalent_wavevectors": 2, "frequency_cm-1": 14, "speed_km_per_s": 2.4, "lifetime_ps": 39, "percent_of_heat": 1.7}, {"branch": 2, "at": "q = (1/13, 0, 1/5)", "equivalent_wavevectors": 4, "frequency_cm-1": 33, "speed_km_per_s": 3.3, "lifetime_ps": 8.5, "percent_of_heat": 1.7}, {"branch": 3, "at": "q = (1/13, 0, 1/5)", "equivalent_wavevectors": 4, "frequency_cm-1": 51, "speed_km_per_s": 4.5, "lifetime_ps": 4.4, "percent_of_heat": 1.6}], "heat_capacity_weighted_anharmonic_linewidth_percent_of_frequency": 5.8, "cubic_forces_at_classical_thermal_displacements_percent_of_harmonic": 21, "four_phonon_percent_of_heat_carrying_phonons_scattering": 11, "tunnelling_percent_of_conductivity": 24}, "structure": {"cell": {"a": 3.286, "b": 13.36, "c": 10.987}, "sites": [["Ca", "4a", 0, 0.0917, 0], ["Ca", "4a", 0, 0.1481, 0.3468], ["Ta", "4a", 0, 0.2284, 0.6222], ["W", "4a", 0, 0.4517, 0.2266], ["N", "4a", 0, 0.0478, 0.6367], ["N", "4a", 0, 0.2754, 0.0108], ["N", "4a", 0, 0.3138, 0.2584], ["N", "4a", 0, 0.3655, 0.6622], ["N", "4a", 0, 0.4941, 0.8765]], "relaxed_in": "r²SCAN", "starting_structure": "a calculated one from the Alexandria database"}, "ground_state": {"method": "r²SCAN", "program": "dft", "energy_above_hull_meV_per_atom": 62, "magnetic_order": "none"}, "notes_on_the_results": {"notes": ["The conductivity would be 12% higher without four-phonon scattering, and 6% lower in the relaxation-time approximation.", "Our own correction for the longest sound waves, which phono3py's mesh samples poorly, gives 7% of the conductivity.", "The grains' walls are taken to scatter every phonon. The conductivity in grains includes 0.54 W/(m K) of tunnelling, which was calculated again with the walls' scattering added to the modes' widths. The values by axis within one grain include tunnelling.", "Tunnelling isn't calculated again for the mean values without four-phonon scattering and with one isotope of each element, but is held at 0.54 W/(m K).", "By the fitted force constants, the lowest optical mode at Γ is 52 cm⁻¹, moving the atoms mostly along a, with 67% of its kinetic energy on Ta and 17% on W; and the lowest mode of the waves that double the cell, at q = (0, 0, 1/2), is 35 cm⁻¹, moving the atoms mostly along a, with 45% of its kinetic energy on Ta, 30% on W, 13% on Ca and 12% on N. Under 40 cm⁻¹ the fit can be off by tens of cm⁻¹, and can hide a weak instability. A mode can be low because its atoms are heavy, so these shares needn't show which atom is held most loosely.", "At 600 K its phonons are strongly damped. Heat then also shifts their frequencies, which is left out, and can change the value by a third or more.", "The fitted force constants give no imaginary phonon.", "Its harmonic spectrum, by frozen waves, leaves it unsettled whether any mode is imaginary."]}, "run_times": {"this_property": ["Drawing of randomly displaced supercells: 2 s on 4 vCPUs (Intel Xeon).", "r²SCAN single point, 82 runs: from 6 s (54 atoms, 2×2×2 k-mesh) to 31 s (90 atoms, 12 k-points) on 16 vCPUs, summing to 23 min.", "r²SCAN DFPT permittivity and Born charges with their ground state (18 atoms, 80 k-points, further k-points of its own for the field's response): 31 s on 16 vCPUs (AMD EPYC).", "phono3py and FourPhonon, phonon Boltzmann transport with three-phonon scattering and randomly sampled four-phonon processes, after a fit of force constants to given forces (18 atoms, 390 three-phonon q-points): 4.1 min on 16 vCPUs (Intel Xeon).", "Together these used 7.3 vCPU-hours."]}}